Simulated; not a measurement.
{"material": "amorphous SiO₂/largely crystalline HfO₂ with an oxide layer of 50% Eu and 50% Lu, at 10.9×10¹⁴ cations/cm²", "family": "thinner and thicker dipole layers between amorphous silica and largely crystalline hafnia", "design": {"dopant": "Eu", "codopant": "Lu", "share": 50, "cations": 12}, "added_cations_1e14_per_cm2": {"Eu": 5.44, "Lu": 5.44}, "method": "Learned potentials made this structure. NEP89 quenched the two films, and PET-MAD relaxed them, and then, with every mass set to 25 u, melted the middle of the stack at 5000 K, held it at 3200 K for 4.5 ps, cooled it to 1400 K in 9 ps and then to 100 K, and relaxed it. r²SCAN in VASP at 420 eV (PAW, Γ point, dipole correction) then relaxed it for up to 12 steps, towards 0.12 eV/Å. Atoms tagged 0 stayed where the potentials put them, and those tagged 2 moved as one body. A threshold shift is the vacuum step of a blank, which is the same stack with a layer of HfO₂, less this stack's. The learned potential is poor for open 4f shells, so it melted Y in place of Eu, and only the DFT relaxation tells the two apart. There Eu is trivalent, with its 4f electrons held in the core, so their levels are left out of the gap. Our DFT code has no PAW file of Eu, Gd or Yb with 4f in the core, so VASP calculated these cells. The undoped ones are our DFT code's. The blank's layer has as many cations as this one. What HSE06 adds to the blank is taken from a blank with eight. No cell was tested for whether bonds still join the silica to the hafnia.", "check_against_measurements": "At this dose the method failed its check. With La, Al and Y, mean shifts from the blank were 0.37 V off, where predicting no shift gives 0.29, though the three came out in the measured order. From the stack with no layer, which wasn't the check's zero, they were 0.20 V off. The measured values were interpolated or scaled from other doses, and the other elements and quantities are unchecked at this one. No measured shift was compared for Eu. No measured shift was compared for Lu.", "limits": "There is no silicon channel, gate metal or fixed charge, and the layer was put at the interface by hand. The potentials have no explicit long-range electrostatics. PET-MAD's energies favour large dipoles more than r²SCAN's do, so it probably exaggerates differences between layers. The slab's free faces can set its gap. The melt's height is fixed by an assumed volume for each oxide, which the added thickness mostly repeats.", "note": "This is one small glass. Its step scatters from glass to glass by 0.6 to 1.2 V, depending on the layer, so only the mean of many is a prediction. A state's shares are of its weight inside VASP's PAW spheres, and another division would give other shares.", "zero_of_the_shifts": "The blank only adds HfO₂ to HfO₂, which should shift nothing, yet its vacuum step lies 0.41 ± 0.05 V from that of the stack with no layer, for an unknown cause. So the zero of these shifts is unsure by about that much, and those from the blank were mostly more negative than the measured ones.", "threshold_shift_of_all_cells_V": {"mean": -0.545, "standard_error": 0.083, "cells": 128, "mean_from_the_stack_with_no_layer": -0.135}, "r2SCAN": {"vacuum_step_hafnia_less_silica_eV": -3.311, "slab_gap_eV": 2.709, "highest_filled_state_shares": {"Si": 0.0, "O": 0.93, "Hf": 0.0, "Eu": 0.0, "Lu": 0.07}, "lowest_empty_state_shares": {"Si": 0.0, "O": 0.15, "Hf": 0.84, "Eu": 0.0, "Lu": 0.0}, "threshold_shift_V": 1.728, "largest_force_left_eV_per_angstrom": 0.316, "dopants": {"Eu": {"effective_coordination_number": 5.0, "oxygen_bond_angstrom": 2.29, "share_of_its_oxygens_on_Si": 0.28, "share_of_its_oxygens_on_Hf": 0.48}, "Lu": {"effective_coordination_number": 4.93, "oxygen_bond_angstrom": 2.184, "share_of_its_oxygens_on_Si": 0.46, "share_of_its_oxygens_on_Hf": 0.31}}, "Si_O_Si_bridges": 42, "oxygens_on_one_Si": 12, "O_O_bonds": 0}, "structure_from_the_learned_potentials": {"cell_angstrom": [10.5, 10.5, 30.0], "elements": "Si Si O O O O O Si O O Si O O O Si O O O Si O O Si Si O O O O Si O O O O Si O Si O Si O Si O O O O O Si O Si Si Si O O Si Si O O O O O O Si O O O O O Si O Si Si O Si O O O O Hf O Hf Hf Hf O O O O O O Hf Hf Hf O O O Hf Hf Hf O O O O O Hf O O O O Hf Hf O O Hf O Hf O O O Hf Hf O O O Hf Hf O O Hf O Hf Hf O Hf O Hf O O O O O O O O O O O O O O Eu O Eu O Lu Eu O O O O O O O Lu O Lu Lu Eu Lu O O Lu O O Eu O Eu O", "tags": "000111010100000011001001000110110001111011011111100000000101101100010110222122122112112112122112112122221111222212121212121111222122111111112222111111111111111111111111111111", "positions_angstrom": [[7.484, 8.54, 5.982], [7.099, 0.85, 5.971], [1.597, 6.34, 5.64], [6.16, 1.695, 11.54], [5.58, 4.52, 12.008], [5.256, 9.761, 11.584], [4.735, 9.194, 8.649], [2.076, 8.741, 11.642], [6.748, 2.186, 5.104], [8.147, 2.813, 10.365], [2.865, 2.581, 6.107], [6.34, 3.605, 7.215], [8.898, 7.745, 6.029], [1.711, 3.65, 5.67], [1.023, 4.974, 6.281], [5.766, 0.5, 6.87], [3.966, 5.973, 10.498], [9.677, 7.227, 14.008], [5.43, 6.338, 5.746], [4.28, 2.982, 5.467], [8.732, 6.058, 21.473], [6.027, 9.98, 8.121], [9.657, 0.68, 7.801], [4.827, 6.625, 13.398], [5.428, 6.012, 7.361], [2.886, 7.628, 7.597], [1.308, 4.886, 7.883], [5.106, 4.802, 10.498], [1.271, 6.201, 10.107], [9.919, 5.189, 6.09], [6.675, 0.094, 9.487], [2.222, 4.49, 11.844], [6.574, 5.019, 7.997], [10.076, 2.051, 8.595], [5.82, 3.424, 5.674], [2.201, 2.372, 10.19], [5.541, 0.486, 10.648], [4.319, 1.038, 9.698], [2.478, 5.924, 11.138], [6.456, 7.503, 5.316], [1.643, 2.173, 12.916], [9.738, 4.638, 9.344], [7.07, 8.876, 7.53], [2.255, 7.156, 12.138], [8.146, 7.306, 13.369], [6.412, 5.106, 9.589], [5.767, 5.356, 13.401], [1.632, 2.984, 11.563], [7.706, 2.083, 11.783], [3.097, 2.569, 7.706], [2.08, 8.963, 5.51], [1.762, 10.338, 6.341], [2.645, 7.499, 5.992], [8.332, 1.097, 6.99], [2.472, 10.2, 7.785], [7.482, 9.965, 5.17], [10.321, 6.966, 8.04], [2.58, 8.841, 10.073], [4.007, 6.961, 5.303], [0.385, 5.693, 8.909], [0.508, 9.177, 11.816], [2.395, 1.121, 5.586], [9.478, 10.055, 8.921], [4.436, 3.577, 9.722], [0.201, 0.15, 6.67], [9.241, 6.435, 6.919], [7.943, 5.784, 7.61], [9.632, 3.078, 9.797], [3.154, 8.936, 8.518], [8.729, 0.807, 11.959], [3.512, 2.36, 9.26], [5.884, 4.93, 5.018], [5.566, 4.227, 22.966], [5.568, 7.727, 22.959], [8.093, 0.734, 23.16], [8.031, 0.789, 20.659], [8.09, 7.732, 23.157], [4.309, 0.727, 24.543], [2.256, 1.04, 17.634], [9.559, 4.23, 24.555], [2.839, 7.724, 23.15], [9.636, 2.06, 20.655], [7.704, 4.451, 19.727], [0.319, 0.74, 22.962], [10.467, 5.961, 17.187], [0.739, 2.331, 17.257], [4.311, 4.225, 24.548], [1.008, 4.25, 17.73], [0.726, 0.718, 20.577], [5.599, 2.479, 24.923], [7.858, 0.659, 18.72], [0.315, 4.227, 22.972], [9.559, 7.73, 24.544], [2.825, 4.179, 20.745], [5.865, 3.787, 20.233], [3.16, 2.473, 24.978], [9.649, 10.008, 21.037], [7.051, 7.543, 18.758], [0.351, 9.482, 24.906], [2.204, 4.786, 16.193], [1.728, 9.478, 23.439], [0.317, 7.726, 22.961], [2.843, 0.73, 23.152], [3.16, 9.475, 24.964], [10.399, 4.539, 19.509], [4.105, 0.702, 21.058], [9.209, 4.106, 20.991], [4.068, 1.645, 16.996], [8.41, 5.985, 24.976], [9.563, 0.731, 24.546], [5.57, 0.737, 22.964], [1.723, 2.477, 23.452], [1.804, 9.456, 21.328], [5.599, 9.478, 24.91], [7.344, 9.277, 21.207], [6.975, 5.98, 23.448], [5.993, 1.334, 17.641], [8.091, 4.23, 23.169], [1.438, 7.662, 15.605], [3.161, 5.98, 24.974], [9.253, 7.992, 21.226], [6.978, 9.482, 23.447], [7.202, 2.565, 21.384], [9.154, 9.051, 16.829], [2.746, 7.815, 20.604], [1.934, 9.919, 16.656], [4.308, 7.725, 24.538], [1.723, 5.974, 23.451], [8.412, 9.481, 24.975], [6.103, 9.042, 19.508], [0.35, 5.982, 24.922], [6.975, 2.481, 23.454], [4.296, 2.675, 21.068], [1.707, 2.475, 21.364], [2.012, 6.01, 21.311], [7.362, 1.974, 16.357], [4.54, 5.226, 20.46], [9.946, 7.616, 19.49], [2.394, 7.833, 18.742], [5.622, 3.247, 18.371], [8.411, 2.48, 24.982], [5.599, 5.979, 24.915], [0.351, 2.477, 24.925], [2.84, 4.226, 23.166], [2.756, 9.395, 12.972], [0.422, 0.143, 18.689], [10.079, 2.165, 13.565], [4.41, 8.952, 20.613], [9.332, 0.673, 16.926], [2.77, 0.768, 19.608], [0.436, 5.813, 15.108], [0.671, 9.184, 14.213], [4.806, 6.53, 16.955], [5.541, 4.391, 14.723], [7.623, 5.728, 16.491], [4.863, 8.894, 15.395], [10.17, 0.479, 14.869], [9.871, 3.931, 14.961], [7.958, 2.911, 13.152], [4.965, 8.686, 13.344], [8.194, 7.898, 11.878], [7.724, 4.001, 15.151], [6.582, 7.785, 16.352], [4.346, 4.499, 16.68], [9.106, 9.52, 10.882], [0.018, 3.042, 11.195], [2.654, 3.98, 18.796], [0.415, 8.381, 17.683], [7.144, 8.204, 14.29], [7.409, 5.756, 13.503], [3.364, 8.115, 16.571], [5.772, 0.681, 20.021], [8.58, 6.008, 18.399], [5.687, 9.748, 17.725]]}, "structure_after_r2SCAN": {"cell_angstrom": [10.5, 10.5, 30.0], "elements": "Si Si O O O O O Si O O Si O O O Si O O O Si O O Si Si O O O O Si O O O O Si O Si O Si O Si O O O O O Si O Si Si Si O O Si Si O O O O O O Si O O O O O Si O Si Si O Si O O O O Hf O Hf Hf Hf O O O O O O Hf Hf Hf O O O Hf Hf Hf O O O O O Hf O O O O Hf Hf O O Hf O Hf O O O Hf Hf O O O Hf Hf O O Hf O Hf Hf O Hf O Hf O O O O O O O O O O O O O O Eu O Eu O Lu Eu O O O O O O O Lu O Lu Lu Eu Lu O O Lu O O Eu O Eu O", "tags": "000111010100000011001001000110110001111011011111100000000101101100010110222122122112112112122112112122221111222212121212121111222122111111112222111111111111111111111111111111", "positions_angstrom": [[7.484, 8.54, 5.982], [7.099, 0.85, 5.971], [1.597, 6.34, 5.64], [6.131, 1.738, 11.533], [5.483, 4.503, 11.956], [5.298, 9.77, 11.498], [4.735, 9.194, 8.649], [2.033, 8.762, 11.585], [6.748, 2.186, 5.104], [8.149, 2.839, 10.366], [2.865, 2.581, 6.107], [6.34, 3.605, 7.215], [8.898, 7.745, 6.029], [1.711, 3.65, 5.67], [1.023, 4.974, 6.281], [5.766, 0.5, 6.87], [3.934, 6.028, 10.477], [9.638, 7.226, 13.819], [5.43, 6.338, 5.746], [4.28, 2.982, 5.467], [8.67, 6.194, 21.198], [6.027, 9.98, 8.121], [9.657, 0.68, 7.801], [4.787, 6.651, 13.333], [5.428, 6.012, 7.361], [2.886, 7.628, 7.597], [1.308, 4.886, 7.883], [5.067, 4.846, 10.442], [1.255, 6.23, 10.092], [9.919, 5.189, 6.09], [6.709, 0.124, 9.468], [2.195, 4.526, 11.828], [6.574, 5.019, 7.997], [10.076, 2.051, 8.595], [5.82, 3.424, 5.674], [2.239, 2.366, 10.214], [5.566, 0.532, 10.608], [4.353, 1.071, 9.659], [2.451, 5.963, 11.126], [6.456, 7.503, 5.316], [1.688, 2.256, 12.966], [9.742, 4.642, 9.357], [7.07, 8.876, 7.53], [2.166, 7.181, 12.144], [8.123, 7.289, 13.159], [6.406, 5.143, 9.59], [5.716, 5.371, 13.306], [1.66, 2.995, 11.563], [7.674, 2.133, 11.776], [3.097, 2.569, 7.706], [2.08, 8.963, 5.51], [1.762, 10.338, 6.341], [2.645, 7.499, 5.992], [8.332, 1.097, 6.99], [2.472, 10.2, 7.785], [7.482, 9.965, 5.17], [10.321, 6.966, 8.04], [2.586, 8.814, 10.055], [4.007, 6.961, 5.303], [0.38, 5.695, 8.9], [0.467, 9.226, 11.704], [2.395, 1.121, 5.586], [9.494, 10.036, 8.9], [4.404, 3.641, 9.645], [0.201, 0.15, 6.67], [9.241, 6.435, 6.919], [7.943, 5.784, 7.61], [9.636, 3.081, 9.787], [3.154, 8.936, 8.518], [8.678, 0.847, 11.98], [3.519, 2.379, 9.24], [5.884, 4.93, 5.018], [5.467, 4.386, 22.677], [5.47, 7.887, 22.671], [7.995, 0.893, 22.872], [7.954, 0.921, 20.476], [7.992, 7.891, 22.868], [4.211, 0.886, 24.255], [2.124, 1.143, 17.357], [9.461, 4.389, 24.266], [2.741, 7.883, 22.862], [9.524, 2.179, 20.286], [7.603, 4.572, 19.53], [0.22, 0.899, 22.673], [10.458, 6.128, 16.927], [0.643, 2.412, 17.014], [4.212, 4.384, 24.26], [0.893, 4.354, 17.388], [0.625, 0.844, 20.296], [5.501, 2.638, 24.634], [7.626, 0.404, 18.606], [0.216, 4.386, 22.684], [9.461, 7.89, 24.255], [2.716, 4.341, 20.454], [5.759, 3.944, 20.047], [3.061, 2.632, 24.689], [9.568, 10.129, 20.811], [7.137, 7.788, 18.777], [0.252, 9.641, 24.618], [2.155, 4.876, 15.932], [1.629, 9.637, 23.15], [0.219, 7.885, 22.673], [2.745, 0.889, 22.864], [3.062, 9.634, 24.676], [10.311, 4.647, 19.22], [3.949, 0.868, 20.786], [9.16, 4.245, 20.706], [3.932, 1.788, 16.782], [8.311, 6.144, 24.688], [9.464, 0.89, 24.258], [5.472, 0.896, 22.675], [1.625, 2.636, 23.163], [1.77, 9.646, 21.071], [5.5, 9.637, 24.622], [7.2, 9.516, 21.053], [6.877, 6.139, 23.16], [5.775, 1.453, 17.479], [7.992, 4.39, 22.88], [1.434, 7.732, 15.432], [3.062, 6.139, 24.686], [9.056, 8.14, 20.866], [6.88, 9.641, 23.158], [7.096, 2.677, 21.138], [9.002, 8.962, 16.664], [2.722, 7.989, 20.383], [1.78, 10.051, 16.346], [4.21, 7.884, 24.25], [1.624, 6.134, 23.162], [8.314, 9.64, 24.686], [6.068, 9.314, 19.261], [0.251, 6.141, 24.634], [6.877, 2.64, 23.165], [4.159, 2.852, 20.834], [1.584, 2.63, 21.091], [1.941, 6.172, 21.054], [7.262, 2.116, 16.338], [4.428, 5.387, 20.168], [10.016, 7.752, 19.285], [2.352, 8.061, 18.54], [5.499, 3.361, 18.222], [8.313, 2.639, 24.694], [5.5, 6.138, 24.627], [0.253, 2.636, 24.637], [2.741, 4.385, 22.877], [2.746, 9.436, 12.886], [0.328, 0.217, 18.446], [10.074, 2.289, 13.561], [4.352, 9.184, 20.388], [9.161, 0.679, 16.81], [2.639, 0.953, 19.334], [0.515, 5.934, 14.825], [0.612, 9.296, 14.078], [4.843, 6.709, 16.782], [5.539, 4.424, 14.636], [7.511, 5.863, 16.31], [5.0, 9.065, 15.198], [10.01, 0.54, 14.786], [9.852, 4.097, 14.999], [7.914, 3.01, 13.127], [4.932, 8.709, 13.196], [8.203, 7.851, 11.665], [7.69, 4.121, 15.059], [6.65, 7.922, 16.106], [4.298, 4.629, 16.549], [9.019, 9.595, 10.822], [0.044, 3.025, 11.182], [2.51, 4.16, 18.521], [0.378, 8.387, 17.404], [7.132, 8.218, 14.056], [7.362, 5.768, 13.35], [3.416, 8.331, 16.379], [5.583, 0.94, 19.72], [8.549, 6.153, 18.187], [5.433, 9.868, 17.51]]}, "run_times": ["melt and quench of 2 cells with the learned potential PET-MAD, 64 runs (174 atoms): 2,977 to 5,186 s each on 4 vCPUs (AMD EPYC, Intel Xeon).", "r²SCAN relaxation in VASP, 128 runs (174 atoms): 2,202 to 7,858 s each on 16 vCPUs (AMD EPYC, Intel Xeon).", "HSE06 single point in VASP, 4 runs (174 atoms): 1,638 to 2,605 s each on 16 vCPUs (AMD EPYC, Intel Xeon)."]}